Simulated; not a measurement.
{"property": "adsorption energy", "adsorbate": "Cl2", "adsorbate_name": "chlorine", "adsorbate_formula": "Cl2", "surface": "bare cubic TaN(100), distorted", "series": ["Adsorption of the halogens on bare cubic TaN(100), distorted, changing the halogen", "Adsorption of chlorinating gases on bare cubic TaN(100), distorted, changing the gas"], "definition": "The energy of the slab with one adsorbate, less those of the relaxed clean slab and the free adsorbate, so that a negative one means binding. It has no zero-point, thermal or spin–orbit term.", "method": "Plane-wave PAW DFT, with a dipole correction and Gaussian smearing of 0.2 eV, extrapolated to none. r²SCAN+rVV10 relaxed the slabs at a cutoff of 570 eV with a Γ-centred 3×3 mesh. rev-vdW-DF2, vdW-DF2 and RPBE each relaxed the lowest structure and its references again, with no search of its own (so a looser form may be lower in it) and with the slab scaled to its own lattice, at 510 eV (570 for vdW-DF2). The free adsorbate is in a box, at Γ with 0.01 eV of smearing. The DFT code's cutoffs are the middle of a smooth edge, and its single points have its search for lower electronic states. The slab's runs have no spin.", "slab": "The slab was cut from the bulk crystal, with 3 atomic layers. The lowest is held at the bulk's places. The best arrangements from annealing with the learned potential PET-MAD-S were at most 0.01 eV lower in DFT. Its cell has 48 Ta and 48 N, and one adsorbate on one side, which is 0.65 per nm².", "search": "The learned potential PET-MAD with D3 and another learned potential proposed poses from 208 starts and 24 further moves. DFT took a few steps in 8 trials, and went on to relax 3. The search was for the whole molecule, and didn't look for its reactions, whose products may lie much lower. Starts were put in contact, so a barrier may lie between the gas and a structure here.", "known_errors": "Against 5 measured energies of small molecules on RuO₂, IrO₂ and TiN, r²SCAN+rVV10 failed our check. It missed them by 0.47 eV on average (41% of their mean), mostly binding too strongly. The other methods' errors in the energies were 31% in rev-vdW-DF2, 17% in vdW-DF2 and 36% in RPBE. None of those adsorbates split or took the slab's atoms. Against the RPA on its own structures, on Cu, Ru, Mo and TiN, r²SCAN+rVV10 bound molecules more strongly by 0.42 eV on average (44%, in 38 cases), and atoms and radicals by 0.45 eV (12%, in 17). rev-vdW-DF2 did so by 21% and 13%. In 70 random cases, two searches that were at least as thorough as this one differed by over 0.05 eV in five (by up to 1.2 eV, or about 50%), and in a sixth only one of them found a minimum with the molecule whole. So a lower structure is missed in a few per cent or more. In 25 cases, 1.3 to 2 times the area moved the energy by 0.02 eV on average (1%), and 0.19 at most. On ten metallic faces two more held layers moved CO's and O's energies by 0.06 eV on average (2%), and by 0.13 at most. ", "notes": ["Real cubic TaN has vacancies. This perfect, thin slab distorts, which lifts one top N in four and lowers the energy by about 0.17 eV for each top Ta. That pattern is this cell's, not a measured one, and an adsorbate can change it.", "The energies here count from a higher, metastable form."], "outcome": "No start stayed whole when DFT relaxed it, even one that began with no bond to the surface, so there is no value for the whole adsorbate. The rest is for the lowest product of those starts or of the same at other sites, which needn't be the lowest that there is.", "energy_of_that_product_eV": {"r²SCAN+rVV10": -6.43, "rev-vdW-DF2": -5.54, "vdW-DF2": null, "RPBE": -5.24}, "why_null": {"vdW-DF2": "In that functional 3 of the slab's bonds opened, against 1. The clean slab has lower forms in it, so its energy probably isn't that of the reaction alone."}, "agreement": "The 3 functionals agree on the sign. They span 1.19 eV, or 19% of r²SCAN+rVV10's value.", "in_r²SCAN+rVV10": {"geometry": {"about": "A bond here is a distance within 0.4 Å of the sum of two covalent radii, or 0.3 Å with H.", "binding": "It is split into 2 × Cl (bonded to the surface's Ta). Within the adsorbate 1 Cl–Cl bond opened. Within the slab 1 Ta–N bond opened.", "bonds_to_the_surface": {"adsorbate Cl to surface Ta (which had 5 N among its neighbours)": {"ang": [2.35, 2.41], "bond_index_ICOBI": [0.83, 0.68]}}, "height_of_its_lowest_Cl_over_the_outermost_N_ang": 1.86, "largest_move_in_the_slab_but_for_H_ang": {"N": 0.9}, "shortest_distance_to_its_periodic_images_ang": 8.65}, "rVV10's_term_within_the_whole_eV": -0.17, "bader_charges_e": {"net_on_the_adsorbate's_atoms": -1.33, "at_its_closest_bonds_before_and_after": {"adsorbate Cl": [0.0, -0.66], "surface Ta (which had 5 N among its neighbours)": [1.81, 2.29]}}, "dipole_of_the_free_adsorbate_debye": 0.0, "work_function_clean_and_covered_eV": [3.35, 4.06], "d_band_centre_of_the_clean_site_from_the_fermi_level_eV": {"Ta": 0.54}, "other_relaxed_structures": [{"binding": "It is split into 2 × Cl (bonded to the surface's Ta). Within the adsorbate 1 Cl–Cl bond opened.", "energy_from_the_same_zero_eV": -6.42}], "structure": {"about": "In Å, from the slab's nearest atom, with z along the outward normal.", "cell_ang": [[12.409, 0.0, 0.0], [0.0, 12.409, 0.0], [0.0, 0.0, 22.0]], "adsorbate": ["Cl 2.78 0.04 1.85", "Cl -0.98 -0.03 2.13"], "nearest_atoms_of_the_slab": ["Ta 0.00 0.00 0.00", "Ta 2.74 0.01 -0.56", "N 4.36 1.51 -0.50", "N 1.10 1.64 -0.40", "N 4.23 -1.64 -0.55", "N 1.10 -1.68 -0.38", "N -2.08 1.66 -0.56", "N -2.08 -1.74 -0.56", "Ta -3.65 -0.18 -0.62", "Ta 2.74 2.98 -0.71", "Ta -0.46 -0.05 -4.88", "N -0.51 -0.03 -1.89"]}}, "as_the_other_functionals_relaxed_it": {"rev-vdW-DF2": {"lattice_longer_by_percent": 0.4, "bond_from_its_Cl_to_Ta_ang": 2.36}, "RPBE": {"lattice_longer_by_percent": 1.2, "bond_from_its_Cl_to_Ta_ang": 2.38}}, "orbital_levels_from_the_vacuum_eV": {"about": "An empty level within 1.2 eV of the vacuum is left out.", "r²SCAN+rVV10": {"free_adsorbate": {"highest_filled": -7.58, "lowest_empty": -4.12}}}, "runs_below": "They are those on the slab with its adsorbate, and any that ran out of memory. The references' had like inputs, and are left out with their warnings. The first steps were stopped after six on purpose, which the DFT code can call a failure.", "run_times": ["run in the DFT code that needed more memory, 12 runs: 127 to 418 s each on 8 vCPUs (AMD EPYC).", "relaxations with a learned potential, and not DFT (98 atoms): 31 s on one shared H100.", "search for poses with the learned potential PET-MAD-S 1.6.0 and D3 (98 atoms): 511 s on 16 vCPUs (AMD EPYC).", "r²SCAN+rVV10 first steps from several poses in the DFT code, 3 runs (98 atoms): 571 to 1,605 s each on 16 vCPUs (AMD EPYC).", "r²SCAN+rVV10 relaxation, 3 runs (98 atoms): 389 to 1,308 s each on 16 vCPUs (AMD EPYC).", "r²SCAN+rVV10 single point, 3 runs (98 atoms): 433 to 1,796 s each on 16 vCPUs (AMD EPYC, Intel Xeon).", "rev-vdW-DF2 relaxation (98 atoms): 352 s on 16 vCPUs (AMD EPYC).", "rev-vdW-DF2 single point (98 atoms): 118 s on 16 vCPUs (AMD EPYC).", "vdW-DF2 relaxation (98 atoms): 425 s on 16 vCPUs (AMD EPYC).", "vdW-DF2 single point (98 atoms): 168 s on 16 vCPUs (Intel Xeon).", "RPBE relaxation (98 atoms): 642 s on 8 vCPUs (Intel Xeon).", "RPBE single point (98 atoms): 101 s on 16 vCPUs (AMD EPYC)."]}